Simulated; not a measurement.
{"formula": "Bi2O2Te", "space_group": "I4/mmm", "property": "point defect", "of": {"defect": "Te vacancy"}, "method": {"name": "DD-RSH-CAM supercell at one k-point, with the atoms relaxed from where r²SCAN left them after a search in PBEsol, and corrected for its size, with r²SCAN's changes of energy in a larger supercell of 120 atoms", "program": "VASP 6.6.1, with our DFT code for the band gap and the permittivities, and pydefect 0.10.1 for the correction", "known_error": "Seven anion vacancies' levels were 0.2 eV from measured ones on average; those tests had no larger supercell and no relaxation in the hybrid."}, "notes": ["The remaining notes are on the crystal's structure and ground state.", "Without spin–orbit coupling, the gap in r²SCAN of a compound of Pb, Bi or Po can be far wider than the real one, as it is in PbTe and Bi₂Te₃.", "With spin–orbit coupling a gap in r²SCAN is usually too narrow, so it needn't be nearer the real one than the gap without."], "caution": "Some of these results are doubtful; see the notes after them.", "structure": {"cell": {"a": 3.989, "c": 12.79}, "sites": [["Bi", "4e", 0, 0, 0.3458], ["O", "4d", 0, 0.5, 0.25], ["Te", "2a", 0, 0, 0]], "relaxed_in": "r²SCAN", "starting_structure": "a calculated one from the Materials Project"}, "values": {"host_band_gap_eV": 0.2, "stable_charges": [2, 1, 0], "further_charges_may_be_stable": true, "transition_levels": [{"charges": "+2/+1", "above_valence_band_eV": 0.2, "below_conduction_band_eV": 0.0, "kind": "shallow donor"}, {"charges": "+1/0", "above_valence_band_eV": 0.2, "below_conduction_band_eV": 0.0, "kind": "shallow donor"}]}, "ground_state": {"method": "r²SCAN", "program": "our DFT code", "energy_above_hull_meV_per_atom": 0, "magnetic_order": "none"}, "notes_on_the_results": {"notes": ["Charges from +2 to 0 were calculated, in a supercell of 60 atoms whose images lie 11.3 Å apart. There, at one mean-value k-point, away from Γ, VASP relaxed five defect structures with PBEsol, and then, with r²SCAN, the best at each charge that the defect held. A relaxation stops, often at its first step in the second functional, once it is predicted to gain under 4 meV more in the first or 8 meV in the second, and that gain is counted. One that runs out of steps may have up to 50 meV left. The size correction (after Kumagai and Oba) uses a static permittivity taken as 150 to over 200 by axis. In our DFT code's perturbation theory with r²SCAN a polar vibration is too near zero in frequency to fix the permittivity, and that vibration is taken as real and very soft.", "VASP then relaxed the perfect cell and two of the defect's structures in DD-RSH-CAM, on the same lattice. The perfect cell's atoms moved by up to 0.02 Å, which gained 0.06 eV, and the defect's structures were given the same moves beforehand. The valence-band top is the perfect cell's highest level, moved by r²SCAN's step from its k-point to the true top. The gap of 0.20 eV is DD-RSH-CAM's by our DFT code on r²SCAN's structure, less the 0.02 eV by which relaxing narrowed it at the cell's k-point. Spin–orbit coupling is left out, and may narrow that gap by up to about 1 eV. DD-RSH-CAM's share of exact exchange falls from 100% at short range to 8% at long range, which is the inverse of the crystal's electronic permittivity, and is half way between at 0.4 Å.", "With r²SCAN, VASP also relaxed the states that are stable or nearly so in a larger supercell, of 120 atoms whose images lie 14.4 Å apart, and corrected them likewise. That changed their energies by +0.09 eV at +2. DD-RSH-CAM wasn't run in that cell, and its energies at those charges are given the same changes.", "As the Fermi level rises through the gap, the defect's charge goes from +2 to +1, then 0. (+2/+1) is shallow: no deeper state of its electron was found, and a hydrogen-like model with a calculated band mass of 0.18 free-electron masses binds it by under 0.01 eV. (+1/0) is shallow: no deeper state of its electron was found, and a hydrogen-like model with a calculated band mass of 0.18 free-electron masses binds it by under 0.01 eV. No negative state was found to be stable in the gap.", "Counting from the valence-band top, the study from r²SCAN's energies, in HSE06's gap of 0.3 eV, has (+2/+1) shallow, under 0.01 eV from the conduction-band bottom by a hydrogen-like model; (+1/0) shallow, under 0.01 eV from the conduction-band bottom by a hydrogen-like model.", "At a charge of +2, its 8 nearest Bi (at first 3.45 Å away) move about 0.1 Å outwards, its 8 nearest O (at first 3.77 Å away) move by under 0.05 Å on average, and its 4 nearest Te (at first 3.99 Å away) move about 0.25 Å inwards.", "In DD-RSH-CAM some of the charge is in a band at a charge of +1, so that state is left out.", "The defect's own relaxation in DD-RSH-CAM gained 0.02 eV at +2.", "No run was made at a negative charge, since the search stops where PBEsol shows no level of the defect's own for more electrons, so such a state isn't ruled out.", "These further numbers aren't settled. A state at a charge of +1 isn't counted, since some of the charge is in a band. If it is counted, then by DD-RSH-CAM's own states, at +2 and +1, (+2/+1) lies 0.60 eV inside the conduction band. The energy of so spread an electron depends on the cell. At its one k-point, the perfect crystal's lowest empty level lies 0.94 eV above the conduction-band bottom, and the electron gains up to 0.13 eV by exchange with itself.", "With so narrow a gap in r²SCAN the bands are far from parabolic, so the band mass is rough, and so is a shallow level's depth.", "A shallow level's depth isn't the hybrid's own, since the model takes its mass and permittivity from the study in r²SCAN. In our tests on nine oxides of Zn, Cd or main-group metals, DD-RSH-CAM's gap was always wider than the measured one, by 0.7 eV on average. So this gap may be too wide, and levels may lie nearer one edge or both than is given."]}, "run_times": {"this_property": ["Our DFT code, r²SCAN DFPT permittivity and Born charges with their ground state (5 atoms, 243 k-points, 1,125-point k-mesh for the density and further k-points of its own for the field's response): 77 s on 4 vCPUs (AMD EPYC).", "Our DFT code, RPA@r²SCAN dielectric matrix at one q-point with its ground state (5 atoms, 9 k-points, 913 empty bands, 150 eV screening cutoff): 6 s on 16 vCPUs (AMD EPYC).", "Our DFT code, DD-RSH-CAM single point (5 atoms, 147 k-points): 7.3 min on 16 vCPUs (AMD EPYC).", "Our DFT code, DD-RSH-CAM's screened stand-in single point with band energies (5 atoms, 147 k-points, bands at 5 k-points): 9.8 min on 16 vCPUs (AMD EPYC).", "Our DFT code, r²SCAN single point, 2 runs (5 atoms): 4 s (100 k-points) and 6 s (400 k-points) on 4 vCPUs (AMD EPYC).", "Our DFT code, HSE06 single point with band energies (5 atoms, 147 k-points, bands at 5 k-points): 6.8 min on 16 vCPUs (AMD EPYC).", "Our DFT code, r²SCAN single point with band energies (5 atoms, 243 k-points, bands at 4 k-points): 5 s on 4 vCPUs (AMD EPYC).", "Our DFT code, r²SCAN DFPT Γ-point phonons, permittivity and Born charges with their ground state (5 atoms, 243 k-points, 1,125-point k-mesh for the density and further k-points of its own for the field's response): 35 s on 16 vCPUs (AMD EPYC).", "Our DFT code, r²SCAN DFPT Γ-point phonons with their ground state (5 atoms, 972 k-points): 31 s on 16 vCPUs (AMD EPYC).", "pydefect, finite-size charge corrections, 7 runs: 2 to 4 s each on 4 vCPUs, summing to 19 s.", "Its runs, timed or not, include those on the perfect crystal, and the semilocal search for the defect's structures."]}}